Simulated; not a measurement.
{"formula": "Sc3PS2", "space_group": "Immm", "property": "orbital make-up of the electronic states", "method": {"name": "r²SCAN, with Löwdin's projections of the states", "program": "our DFT code", "known_error": "In our tests on 61 crystals, our DFT code and VASP agreed within 0.05 eV on a centre and 1 point on a share nine times in ten, but another choice of orbitals often changes a share by 10 to 60% of itself, and typically moves a centre by 0.1 eV, or by 0.3 for an early metal's d and 0.7 for a metal's p."}, "notes": ["Our DFT code projects the states on free atoms' orbitals, made orthogonal by Löwdin's method, and our own script averages over energy, so counts and shares are approximate.", "A shell's centre is the mean energy of the middle 80% of its filled states, over all its element's atoms, and its marks are the means around their 10% and 90% points. Its count includes its share of the bonds, so a formally empty shell has one too.", "Energies are from the Fermi level, and states are counted down to −17 eV. A shell may have gaps between its marks, so its centre is a mean and needn't be a level. Weight in a distant band can pull a mark far out, and the centre too.", "Densities of states are of both spins, and are converged to about 5%, except beside narrow peaks and in dips. Those at the Fermi level are averaged over about 0.1 eV, so beside a steep edge they take in its tail.", "The rest of the states lies in shells that aren't named, such as most elements' outer s, or in no orbital, as between the atoms. Most metals' empty p shells aren't projected on, so their neighbours' counts and shares take in part of that weight.", "The d shell of Sc is wide enough to take in part of the neighbours' states, so its weight in the filled states and at the Fermi level can be too high."], "structure": {"cell": {"a": 3.712, "b": 5.234, "c": 11.173}, "sites": [["Sc", "2a", 0, 0, 0], ["Sc", "4i", 0, 0, 0.3401], ["P", "2d", 0.5, 0, 0.5], ["S", "4j", 0.5, 0, 0.1682]], "relaxed_in": "r²SCAN", "starting_structure": "a calculated one from the Alexandria database"}, "values": {"filled_shells": {"Sc 3d": {"electrons_per_atom": 1.9, "centre_eV": -3.62, "lower_mark_eV": null, "upper_mark_eV": -0.3}, "P 3p": {"electrons_per_atom": 4.1, "centre_eV": -3.7, "lower_mark_eV": -5.7, "upper_mark_eV": -2.8}, "S 3p": {"electrons_per_atom": 4.8, "centre_eV": -5.42, "lower_mark_eV": -6.6, "upper_mark_eV": -4.0}}, "states_at_the_fermi_level_per_eV_per_atom": 0.42, "mean_states_per_eV_per_atom_in_ranges_from_the_fermi_level": {"−1.5 to 0 eV": 0.21, "−0.3 to 0 eV": 0.37, "0 to 0.3 eV": 0.47, "0 to 1.5 eV": 0.81}, "shares_at_the_fermi_level_percent": {"Sc 3d": 86, "S 3p": 5, "P 3p": 3, "the rest": 7}, "states_at_the_fermi_level_per_eV_per_atom_of_its_element": {"Sc 3d": 0.72, "P 3p": 0.064, "S 3p": 0.061}}, "ground_state": {"method": "r²SCAN", "program": "our DFT code", "energy_above_hull_meV_per_atom": 0, "magnetic_order": "none"}, "notes_on_the_results": {"notes": ["Part of Sc 3d lies far down, among the s bands, which pull its lower mark down to −9.3 eV, so that isn't given as a value.", "Within 1.5 eV of the Fermi level the density of states, per eV and atom and averaged over about 0.1 eV, is highest (1.37) at the upper end of that range. Within 1.5 eV of the Fermi level it is lowest (0.064) at the lower end of that range."]}, "run_times": {"this_property": ["Our DFT code, r²SCAN single point with density of states (6 atoms, 10×10×10 k-mesh, 19×19×19 k-mesh for the density of states): 20 s on 16 vCPUs (AMD EPYC)."]}}